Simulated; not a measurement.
{"series": "Capture at the levels of Al_Ga–Fe_Ga in β-Ga₂O₃", "what_changes": "the charge", "about": "These values are gathered from the members' own records, and the series may have further members that aren't given here. A pair of members is compared in the methods that have both. The methods disagree on it if two put it in opposite orders, each by more than any stated margin, and it's otherwise too close to tell if one is within that margin. Signs are counted likewise. A percentage is null where the mean size is within the margin. Agreement between methods doesn't show that they're right.", "quantities": [{"quantity": "the level above the valence band, in eV", "methods_and_checks": ["DFT, in supercells of 120 to 224 sites, with the screened hybrid HSE06, r²SCAN with 1/ε∞ of exact exchange (DD-r²SCAN), the middle-range hybrid HISS and plain r²SCAN. Each has its own band edges and its own curves, along the line between the two charges' minima. A small v is a vacancy. HSE06's levels passed their lab check, missing 55 measured ones, mostly in Si, Ge and GaN, by 0.13 eV on average (10% of the gap), while HISS's and r²SCAN's failed it. HSE06's differences within a host missed by 0.14 eV, nearly their own mean size, its only three in oxides were about 0.4 eV too shallow, and no gate oxide or silicon nitride was checked."], "members": [{"member": "(+1/0)", "note": "It lies on site 2 of Ga's 2 kinds (6 O at a mean 2.00 Å in the crystal) and site 2 of Ga's 2 kinds (6 O at a mean 2.00 Å in the crystal). Its own record has further notes.", "HSE06": 0.64, "DD-r²SCAN": 0.89, "HISS": 0.79, "r²SCAN": 0.48}, {"member": "(0/-1)", "note": "It lies on site 2 of Ga's 2 kinds (6 O at a mean 2.00 Å in the crystal) and site 2 of Ga's 2 kinds (6 O at a mean 2.00 Å in the crystal). It's outside the gap in r²SCAN.", "HSE06": 3.73, "DD-r²SCAN": 4.54, "HISS": 4.05, "r²SCAN": 3.15}], "agreement": {"margin": 0.03, "all methods": {"on_each_member's_sign": {"agree": 2, "disagree": 0}, "on_each_pair's_order": {"disagree": 0}}, "DD-r²SCAN against HSE06": {"on_each_member's_sign": {"agree": 2, "disagree": 0}, "on_each_pair's_order": {"disagree": 0}, "mean_difference": 0.53, "mean_absolute_difference_as_percent_of_the_mean_size": 24.3, "mean_absolute_difference_in_changes_between_members_as_percent_of_their_mean_size": 18.1}, "HISS against HSE06": {"on_each_member's_sign": {"agree": 2, "disagree": 0}, "on_each_pair's_order": {"disagree": 0}, "mean_difference": 0.235, "mean_absolute_difference_as_percent_of_the_mean_size": 10.8, "mean_absolute_difference_in_changes_between_members_as_percent_of_their_mean_size": 5.5}, "r²SCAN against HSE06": {"on_each_member's_sign": {"agree": 2, "disagree": 0}, "on_each_pair's_order": {"disagree": 0}, "mean_difference": -0.37, "mean_absolute_difference_as_percent_of_the_mean_size": 16.9, "mean_absolute_difference_in_changes_between_members_as_percent_of_their_mean_size": 13.6}}}, {"quantity": "the mean of the two charges' relaxation energies, in eV", "methods_and_checks": ["DFT, in supercells of 120 to 224 sites, with the screened hybrid HSE06, r²SCAN with 1/ε∞ of exact exchange (DD-r²SCAN), the middle-range hybrid HISS and plain r²SCAN. Each has its own band edges and its own curves, along the line between the two charges' minima. A small v is a vacancy. These missed their lab check: 20 in HSE06, mostly in GaN, were too large by 0.17 eV on average (53% of their mean), as an offset and not a factor, though changes within a host were good to 28%."], "members": [{"member": "(+1/0)", "note": "It lies on site 2 of Ga's 2 kinds (6 O at a mean 2.00 Å in the crystal) and site 2 of Ga's 2 kinds (6 O at a mean 2.00 Å in the crystal). Its own record has further notes. r²SCAN's rests on an extended curve.", "HSE06": 1.04, "DD-r²SCAN": 1.03, "HISS": 1.16, "r²SCAN": 0.92}, {"member": "(0/-1)", "note": "It lies on site 2 of Ga's 2 kinds (6 O at a mean 2.00 Å in the crystal) and site 2 of Ga's 2 kinds (6 O at a mean 2.00 Å in the crystal). r²SCAN's rests on an extended curve.", "HSE06": 0.96, "DD-r²SCAN": 1.03, "HISS": 1.06, "r²SCAN": 0.72}], "agreement": {"margin": 0.03, "all methods": {"on_each_member's_sign": {"agree": 2, "disagree": 0}, "on_each_pair's_order": {"agree": 0, "disagree": 0}}, "DD-r²SCAN against HSE06": {"on_each_member's_sign": {"agree": 2, "disagree": 0}, "on_each_pair's_order": {"agree": 0, "disagree": 0}, "mean_difference": 0.03, "mean_absolute_difference_as_percent_of_the_mean_size": 4.0, "mean_absolute_difference_in_changes_between_members_as_percent_of_their_mean_size": 100.0}, "HISS against HSE06": {"on_each_member's_sign": {"agree": 2, "disagree": 0}, "on_each_pair's_order": {"disagree": 0}, "mean_difference": 0.11, "mean_absolute_difference_as_percent_of_the_mean_size": 11.0, "mean_absolute_difference_in_changes_between_members_as_percent_of_their_mean_size": 25.0}, "r²SCAN against HSE06": {"on_each_member's_sign": {"agree": 2, "disagree": 0}, "on_each_pair's_order": {"disagree": 0}, "mean_difference": -0.18, "mean_absolute_difference_as_percent_of_the_mean_size": 18.0, "mean_absolute_difference_in_changes_between_members_as_percent_of_their_mean_size": 150.0}}}, {"quantity": "the classical barrier to capturing an electron, in eV, where the level is in the gap and the curves give one under 2.5", "methods_and_checks": ["DFT, in supercells of 120 to 224 sites, with the screened hybrid HSE06, r²SCAN with 1/ε∞ of exact exchange (DD-r²SCAN), the middle-range hybrid HISS and plain r²SCAN. Each has its own band edges and its own curves, along the line between the two charges' minima. A small v is a vacancy. These missed their lab check: half of 16 in HSE06 were 0.12 to 2.3 eV where the measured activation energy is under 0.09, so a high one doesn't show that the real capture is slow."], "members": [{"member": "(+1/0)", "note": "It lies on site 2 of Ga's 2 kinds (6 O at a mean 2.00 Å in the crystal) and site 2 of Ga's 2 kinds (6 O at a mean 2.00 Å in the crystal). Its own record has further notes."}, {"member": "(0/-1)", "note": "It lies on site 2 of Ga's 2 kinds (6 O at a mean 2.00 Å in the crystal) and site 2 of Ga's 2 kinds (6 O at a mean 2.00 Å in the crystal).", "HSE06": 0.06, "DD-r²SCAN": 0.0, "HISS": 0.02}]}, {"quantity": "the classical barrier to capturing a hole, in eV, where the level is in the gap and the curves give one under 2.5", "methods_and_checks": ["DFT, in supercells of 120 to 224 sites, with the screened hybrid HSE06, r²SCAN with 1/ε∞ of exact exchange (DD-r²SCAN), the middle-range hybrid HISS and plain r²SCAN. Each has its own band edges and its own curves, along the line between the two charges' minima. A small v is a vacancy. These missed their lab check: half of 16 in HSE06 were 0.12 to 2.3 eV where the measured activation energy is under 0.09, so a high one doesn't show that the real capture is slow."], "members": [{"member": "(+1/0)", "note": "It lies on site 2 of Ga's 2 kinds (6 O at a mean 2.00 Å in the crystal) and site 2 of Ga's 2 kinds (6 O at a mean 2.00 Å in the crystal). Its own record has further notes. DD-r²SCAN's and r²SCAN's rest on an extended curve.", "HSE06": 0.03, "DD-r²SCAN": 0.0, "HISS": 0.02, "r²SCAN": 0.04}, {"member": "(0/-1)", "note": "It lies on site 2 of Ga's 2 kinds (6 O at a mean 2.00 Å in the crystal) and site 2 of Ga's 2 kinds (6 O at a mean 2.00 Å in the crystal)."}]}]}